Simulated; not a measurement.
{"formula": "WMnIr2", "space_group": "I4/mmm", "property": "altermagnetism and spin splitting", "method": {"name": "r²SCAN", "program": "dft", "known_error": "Its classing of a given order agreed with a second analysis for all 137 antiferromagnets in our tests, so it is as sure as the calculated order and structure."}, "notes": ["The values leave out spin–orbit coupling.", "The remaining notes are on the crystal's structure and ground state.", "r²SCAN can give a metal moments that are too large, or that the real one lacks, and can choose the wrong order."], "values": {"is_altermagnet": false, "largest_spin_moment_within_a_sphere_μB": 3.34}, "structure": {"cell": {"a": 3.904, "c": 7.493}, "sites": [["W", "2a", 0, 0, 0], ["Mn", "2b", 0, 0, 0.5], ["Ir", "4d", 0, 0.5, 0.25]], "relaxed_in": "r²SCAN", "starting_structure": "a calculated one from the Alexandria database"}, "ground_state": {"method": "r²SCAN", "program": "dft", "energy_above_hull_meV_per_atom": 56, "magnetic_order": "antiferromagnetic"}, "notes_on_the_results": {"notes": ["In the calculated order, spins are parallel out to 3.90 Å, and opposed in all of the Mn–Mn pairs at 4.65 Å and in none at 5.52 Å. The real crystal's pattern can be another.", "It isn't an altermagnet, since a translation takes one spin's atoms to the other's, which makes the two spins' bands the same at every k-point. None of the orders that were searched is one."]}}